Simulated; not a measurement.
{"formula": "CaCu2O2", "space_group": "I4_1/amd", "property": "Seebeck coefficient against doping and temperature", "of": {"carriers": "holes"}, "method": {"name": "Boltzmann equation at a constant relaxation time, on HSE06's bands with spin–orbit coupling, as our own script fitted them to its levels and r²SCAN's", "program": "The DFT code and BoltzTraP2 26.3.1", "known_error": "In our only tests with gaps over 1 eV in r²SCAN, on three oxides and TiCoSb, whose gaps reach 2.2 eV, it fell short of all 14 measured coefficients, typically by a third."}, "notes": ["BoltzTraP2 interpolated the bands from 92 k-points that symmetry leaves distinct, and misses further points near the edges by about 1 meV.", "Each mass is that of one parabolic band with as many holes and the same conductivity or Seebeck coefficient.", "The values without an axis are for grains of all orientations side by side.", "While one sign of carrier conducts, the coefficient depends on how the relaxation time changes with energy, and not on its length. The second set of values has scattering in proportion to the density of states, which in doped crystals missed measurements by more, nearly always falling short, and sometimes had the wrong sign.", "Doping only moves the Fermi level in the static crystal's bands, which is crude at 10²¹ per cm³. Phonon drag and polarons are left out, and whether the crystal can be so doped or so heated isn't calculated.", "The remaining notes are on the crystal's structure and ground state.", "r²SCAN binds monovalent Cu in oxides too weakly against divalent Cu and the metal, by about 0.1 eV for each Cu atom in our test against measurement. So it makes Cu₂O unstable against CuO and Cu, though the real one is stable.", "r²SCAN puts Cu's and Ag's filled d levels too high, so such a compound's gap is typically 0.8 to 1.5 eV too narrow, and can close."], "caution": "Some of these results are doubtful; see the notes after them.", "structure": {"origin_choice": 2, "cell": {"a": 5.247, "c": 9.484}, "sites": [["Ca", "4a", 0, 0.75, 0.125], ["Cu", "8d", 0, 0, 0.5], ["O", "8e", 0, 0.25, 0.1141]], "relaxed_in": "r²SCAN", "starting_structure": "a calculated one from the Materials Project"}, "values": {"net_doping_per_cm3": [1e+18, 1e+19, 1e+20, 1e+21], "seebeck_coefficient_microvolt_per_K": {"300 K": [657, 459, 268, 117], "600 K": [786, 587, 390, 204], "900 K": [837, 638, 440, 245]}, "seebeck_coefficient_with_scattering_by_density_of_states_microvolt_per_K": {"300 K": [576, 378, 188, 26], "600 K": [702, 504, 307, 119], "900 K": [785, 587, 389, 200]}, "seebeck_coefficient_by_axis_microvolt_per_K": {"a": {"300 K": [656, 459, 267, 117], "600 K": [786, 588, 391, 205], "900 K": [837, 639, 441, 246]}, "c": {"300 K": [659, 461, 271, 121], "600 K": [782, 583, 386, 198], "900 K": [832, 634, 436, 240]}}, "conductivity_over_relaxation_time_1e18_per_ohm_m_s": {"300 K": [0.015, 0.15, 1.4, 9.8], "600 K": [0.0063, 0.063, 0.62, 5.2], "900 K": [0.0038, 0.038, 0.37, 3.4]}, "conductivity_over_relaxation_time_by_axis_1e18_per_ohm_m_s": {"a": {"300 K": [0.02, 0.19, 1.9, 13], "600 K": [0.0082, 0.082, 0.8, 6.8], "900 K": [0.0049, 0.049, 0.49, 4.5]}, "c": {"300 K": [0.0063, 0.063, 0.6, 4.2], "600 K": [0.0026, 0.026, 0.26, 2.2], "900 K": [0.0015, 0.015, 0.15, 1.4]}}, "fermi_level_below_the_valence_band_top_eV": {"300 K": [-0.13, -0.07, -0.01, 0.07], "600 K": [-0.36, -0.24, -0.12, 0.01], "900 K": [-0.61, -0.43, -0.25, -0.07]}, "conductivity_mass_in_electron_masses": {"300 K": [1.9, 1.9, 2.0, 2.9], "600 K": [4.5, 4.5, 4.5, 5.4], "900 K": [7.4, 7.5, 7.5, 8.2]}, "seebeck_mass_in_electron_masses": {"300 K": [3.5, 3.6, 3.6, 4.4], "600 K": [4.8, 4.8, 4.8, 5.0], "900 K": [4.8, 4.8, 4.8, 4.7]}, "highest_power_factor_over_relaxation_time_1e10_W_per_m_K2_s": {"300 K": 14, "600 K": 22, "900 K": 21}, "doping_at_that_power_factor_per_cm3": {"300 K": 5e+20, "600 K": 1e+21, "900 K": 1e+21}, "seebeck_coefficient_at_that_power_factor_microvolt_per_K": {"300 K": 152, "600 K": 204, "900 K": 245}, "gap_of_these_bands_eV": 2.73}, "ground_state": {"method": "r²SCAN", "program": "dft", "energy_above_hull_meV_per_atom": 71, "magnetic_order": "none"}, "notes_on_the_results": {"notes": ["The bands are r²SCAN's, corrected by a fit to HSE06's own levels at 38 k-points. Near the edges the fit misses a point that is left out of it by about 7 meV, on average.", "The bands have a gap of 2.73 eV, against a gap of 1.68 eV in r²SCAN with spin–orbit coupling.", "Within 0.3 eV of their top, the valence bands have maxima at Γ (one valley, shared by 2 bands) and at the zone-boundary point k = (0.5, 0.5, 0) (2 valleys, 0.12 eV lower). Here k is in the reciprocal axes of the conventional cell. Valleys with a barrier of under 15 meV between them count as one.", "The highest power factor is sought among the dopings of 10¹⁷ to 10²¹ per cm³ that give the coefficient the carriers' own sign, and leave the Fermi level within 0.5 eV of the gap. At 600 and 900 K it is still rising at one of those limits."]}, "run_times": {"this_property": ["r²SCAN+SOC single point with band energies, 3 runs (10 atoms, 75 k-points): from 8 s (bands at 20 k-points) to 12 s (bands at 40 k-points) on 16 vCPUs (Intel Xeon), summing to 32 s.", "r²SCAN+SOC single point with band energies, 3 runs (10 atoms, 75 k-points): from 11 s (bands at 4 k-points) to 17 s (bands at 8 k-points) on 4 vCPUs (Intel Xeon), summing to 41 s.", "Gaussian-process model of a hybrid's correction to the bands, 3 runs: 1 to 2 s each on 4 vCPUs (AMD EPYC), summing to 4 s.", "HSE06+SOC single point with band energies, 2 runs (10 atoms, 32 k-points, light settings): 2.7 min (bands at 18 k-points) and 2.7 min (bands at 12 k-points) on 16 vCPUs (Intel Xeon).", "BoltzTraP2, band interpolation and Boltzmann transport (10 atoms, 8 bands, 92 irreducible k-points): 7 s on 4 vCPUs (AMD EPYC).", "BoltzTraP2, band interpolation and search for valleys (10 atoms, 8 bands, 92 irreducible k-points): 3 s on 4 vCPUs (AMD EPYC).", "Together these used 98 vCPU-minutes."]}}